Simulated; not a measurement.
{"formula": "BeS", "space_group": "F-43m", "property": "Pockels effect", "method": {"name": "r²SCAN perturbation theory for χ⁽²⁾, the Raman tensors, the Born charges and the vibrations at Γ, in a clamped cell at 0 K and at low optical frequency", "program": "The DFT code for χ⁽²⁾, the Raman tensors and the refractive indices, 0.2.0 for the vibrations, the Born charges and the clamped permittivity, and 0.2.0 for the crystal's structure, with our own scripts for combining those by Veithen, Gonze and Ghosez's formula", "known_error": "In our tests on ten bulk crystals with gaps over 1.5 eV in r²SCAN, a main entry was typically 16% from the measured one and 0.6 to 1.3 times it, but three or four times off against films of AlN and GaN, and other entries were rougher."}, "notes": ["r is in Voigt's notation, with x, y and z along a, b and c. Symmetry gives the entries that aren't listed, and all change sign in the inverted crystal.", "Each largest value is over all polarisations of the light and directions of the field. The field's sense, which isn't given, is the one that makes r positive, and its parts' signs follow that.", "A field E changes the refractive index n by −n³rE/2.", "A direction in square brackets is a lattice vector's.", "The remaining notes are on the crystal's structure and ground state.", "The gap in r²SCAN is typically 20 to 30% too narrow, by our tests."], "structure": {"cell": {"a": 4.869}, "sites": [["Be", "4a", 0, 0, 0], ["S", "4c", 0.25, 0.25, 0.25]], "relaxed_in": "r²SCAN", "starting_structure": "a measured one from the Crystallography Open Database"}, "values": {"largest_r_pm_per_V": 0.28, "largest_n3r_pm_per_V": 3.03, "largest_n3r_over_the_permittivity_along_the_field_pm_per_V": 0.43, "of_the_largest_r": {"light_polarised": "along [111]", "field": "along [111]", "electrons_part_pm_per_V": -0.53, "ions_part_pm_per_V": 0.8, "clamped_permittivity_along_the_field": 7.06, "vibrations_that_give_most": [{"frequency_cm-1": 564, "part_pm_per_V": 0.8, "kinetic_energy": "78% on Be and 22% on S"}]}, "r_pm_per_V": {"r41": 0.24}, "electrons_parts_pm_per_V": {"r41": -0.46}, "ions_parts_pm_per_V": {"r41": 0.7}, "refractive_index": 2.225}, "ground_state": {"method": "r²SCAN", "program": "dft", "energy_above_hull_meV_per_atom": 0, "magnetic_order": "none"}, "notes_on_the_results": {"notes": ["The electrons' response keeps r²SCAN's own gap, which is about 3.9 eV on its k-mesh, though a mesh can miss the band edges. The cell is clamped, as above its acoustic resonances, so the part that a piezoelectric strain adds is left out.", "The product n³r is largest for about the same light and field as r.", "The ratio of n³r to the clamped permittivity along the field is largest for about the same light and field as r.", "The structure was relaxed with older ones. The vibrations and the Born charges have the older ones too."]}, "run_times": {"this_property": ["r²SCAN DFPT Γ-point phonons, permittivity and Born charges with their ground state (2 atoms, 7×7×7 k-mesh, 8×8×8 k-mesh for the field's response in a reduced basis): 19 s on 4 vCPUs (AMD EPYC).", "r²SCAN DFPT Raman tensors and χ⁽²⁾ with their ground state (2 atoms, 5×5×5 k-mesh, further k-points of its own for the field's response): 8 s on 16 vCPUs (Intel Xeon).", "Together these used 3.4 vCPU-minutes."]}}